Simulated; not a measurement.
{"formula": "Ta2Ru5AlB2", "space_group": "P4/mbm", "property": "plasma frequency and Fermi velocity", "method": {"name": "r²SCAN", "program": "The DFT code and BoltzTraP2 26.3.1", "known_error": "In our tests on 28 metals, its plasma frequencies missed the measured ones by 13% in the median and were mostly too high, most of all in the magnets Fe and FeSn, at 1.7 and 2.6 times the measured."}, "notes": ["BoltzTraP2 interpolated the bands from 561 irreducible k-points. The sums over the Fermi surface are at 300 K, without spin–orbit coupling. The plasma frequency is Drude's, unscreened. All electrons are taken to have one mean free path λ, which isn't calculated. Correlations that make electrons heavier are left out."], "values": {"plasma_frequency_eV": 3.35, "rms_fermi_velocity_1e5_m_per_s": 3.79, "resistivity_times_mean_free_path_1e-16_ohm_m2": 18.3, "lowest_plasma_frequency_eV": 1.91, "highest_plasma_frequency_eV": 5.14, "resistivity_times_mean_free_path_along_best_axis_1e-16_ohm_m2": 8.35, "resistivity_times_mean_free_path_along_worst_axis_1e-16_ohm_m2": 45.7}, "structure": {"cell": {"a": 9.215, "c": 2.99}, "sites": [["Ta", "4g", 0.1771, 0.6771, 0], ["Ru", "2c", 0, 0.5, 0.5], ["Ru", "8j", 0.0697, 0.2147, 0.5], ["Al", "2a", 0, 0, 0], ["B", "4g", 0.3751, 0.8751, 0]], "relaxed_in": "r²SCAN", "starting_structure": "a calculated one from the Alexandria database"}, "ground_state": {"method": "r²SCAN", "program": "dft", "energy_above_hull_meV_per_atom": 0, "magnetic_order": "none"}, "notes_on_the_results": {"notes": ["The plasma frequency is 1.91 eV in the ab plane and 5.14 along c, with a root mean square of 3.35. On their own k-mesh, these sums have 0.38 states per eV and atom at the Fermi level.", "The resistivity times λ is 45.7 × 10⁻¹⁶ Ω m² in the ab plane and 8.35 along c, with a harmonic mean of 18.3."]}, "run_times": {"this_property": ["r²SCAN single point with band energies, 7 runs (20 atoms, 162 k-points): from 10 s (bands at 45 k-points) to 54 s (bands at 561 k-points) on 16 vCPUs (AMD EPYC), summing to 3.6 min.", "BoltzTraP2, band interpolation and Boltzmann transport, 4 runs (20 atoms, 11 bands): from 3 s (45 irreducible k-points) to 5 s (561 irreducible k-points) on 4 vCPUs (Intel Xeon), summing to 14 s.", "Together these used 58 vCPU-minutes."]}}